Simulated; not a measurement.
{"material": "amorphous SiO₂/largely crystalline HfO₂ with an oxide layer of In, at 3.6×10¹⁴ cations/cm²", "family": "thinner and thicker dipole layers between amorphous silica and largely crystalline hafnia", "design": {"dopant": "In", "codopant": null, "share": 50, "cations": 4}, "added_cations_1e14_per_cm2": {"In": 3.63}, "method": "Learned potentials made this structure. NEP89 quenched the two films, and PET-MAD relaxed them, and then, with every mass set to 25 u, melted the middle of the stack at 5000 K, held it at 3200 K for 4.5 ps, cooled it to 1400 K in 9 ps and then to 100 K, and relaxed it. r²SCAN at 500 eV (PAW, Γ point, dipole correction) then relaxed it for up to 12 steps, towards 0.12 eV/Å. Atoms tagged 0 stayed where the potentials put them, and those tagged 2 moved as one body. The undoped stacks' and crystalline oxides' values were calculated beforehand in the DFT code, with the same PAW files. A threshold shift is the vacuum step of a blank, which is the same stack with a layer of HfO₂, less this stack's. The blank's layer has as many cations as this one. What HSE06 adds to the blank is taken from a blank with eight. No cell was tested for whether bonds still join the silica to the hafnia.", "check_against_measurements": "At this dose the method failed its check. With La, Al and Y, mean shifts from the blank were 0.165 V off, where predicting no shift gives 0.166, though the three came out in the measured order. From the stack with no layer, which wasn't the check's zero, they were 0.05 V off. The measured values were interpolated or scaled from other doses, and the other elements and quantities are unchecked at this one. No measured shift was compared for In.", "limits": "There is no silicon channel, gate metal or fixed charge, and the layer was put at the interface by hand. The potentials have no explicit long-range electrostatics. PET-MAD's energies favour large dipoles more than r²SCAN's do, so it probably exaggerates differences between layers. The slab's free faces can set its gap. The melt's height is fixed by an assumed volume for each oxide, which the added thickness mostly repeats.", "note": "This is one small glass. Its step scatters from glass to glass by 0.6 to 1.2 V, depending on the layer, so only the mean of many is a prediction. A state's shares are as the DFT code divides it among the atoms, and another division would give other shares.", "zero_of_the_shifts": "The blank only adds HfO₂ to HfO₂, which should shift nothing, yet its vacuum step lies 0.21 ± 0.05 V from that of the stack with no layer, for an unknown cause. So the zero of these shifts is unsure by about that much, and those from the blank were mostly more negative than the measured ones. This layer's mean shift is negative from the blank and positive from the stack with no layer, so the calculation doesn't show which way it moves a threshold.", "threshold_shift_of_all_cells_V": {"mean": -0.152, "standard_error": 0.062, "cells": 127, "mean_from_the_stack_with_no_layer": 0.06}, "r2SCAN": {"vacuum_step_hafnia_less_silica_eV": -2.076, "slab_gap_eV": 3.275, "highest_filled_state_shares": {"O": 0.96, "Si": 0.02, "Hf": 0.0, "In": 0.02}, "lowest_empty_state_shares": {"O": 0.54, "Si": 0.03, "Hf": 0.18, "In": 0.26}, "threshold_shift_V": 1.089, "largest_force_left_eV_per_angstrom": 0.089, "dopants": {"In": {"effective_coordination_number": 4.38, "oxygen_bond_angstrom": 2.094, "share_of_its_oxygens_on_Si": 0.45, "share_of_its_oxygens_on_Hf": 0.75}}, "Si_O_Si_bridges": 40, "oxygens_on_one_Si": 16, "O_O_bonds": 0}, "structure_from_the_learned_potentials": {"cell_angstrom": [10.5, 10.5, 28.0], "elements": "O O Si O O O O O O Si Si O Si Si Si O O O Si O O O Si O O O Si Si O O Si O O O Si O Si O O Si O O O O O Si O Si O Si Si O O Si Si Si O O O O O Si O O O O Si Si O O O O Hf Hf O Hf O O Hf O Hf O O Hf Hf O Hf O Hf O O O O O O Hf O O O O O Hf O Hf O O Hf Hf O O Hf O O O O O O O O O Hf O O O O Hf O O Hf Hf Hf O O Hf O Hf Hf O O O O O Hf O O In O O O O In In O In", "tags": "1000010001111101010001000001111010010001110111011001110010010001001010101112121211112221212222111111221111212121222121221211221211112222222211221111111111", "positions_angstrom": [[2.56, 4.941, 10.528], [2.27, 1.735, 8.49], [4.449, 5.534, 6.292], [8.019, 7.15, 5.299], [8.524, 3.012, 6.524], [0.824, 6.953, 10.861], [5.318, 6.712, 5.551], [0.569, 9.319, 8.739], [6.514, 10.289, 7.79], [1.871, 1.792, 10.066], [3.949, 8.747, 9.862], [5.528, 8.545, 9.519], [1.038, 0.285, 12.492], [1.164, 8.224, 14.196], [6.81, 8.898, 8.607], [7.208, 5.088, 16.482], [5.598, 1.404, 5.926], [8.316, 9.047, 9.26], [6.651, 0.181, 6.191], [6.735, 7.722, 7.497], [9.37, 0.597, 7.943], [5.063, 4.26, 10.284], [8.494, 4.187, 7.636], [1.124, 5.967, 8.415], [9.398, 8.479, 6.99], [2.342, 7.92, 7.268], [1.857, 1.486, 6.902], [9.674, 3.321, 10.272], [3.282, 2.327, 10.634], [4.796, 0.392, 13.255], [7.39, 4.797, 14.874], [7.057, 4.287, 8.337], [1.809, 1.52, 13.24], [2.818, 5.676, 6.198], [5.484, 4.293, 8.681], [3.618, 2.409, 14.983], [4.62, 2.615, 6.424], [8.17, 0.663, 5.755], [8.886, 5.684, 7.22], [5.311, 9.744, 12.234], [1.368, 0.459, 10.912], [5.879, 8.423, 13.043], [1.88, 10.378, 6.67], [4.006, 9.304, 11.378], [8.649, 2.12, 10.561], [1.894, 6.295, 9.888], [4.791, 5.529, 7.887], [2.58, 2.867, 13.779], [6.491, 10.332, 11.308], [1.972, 9.331, 7.903], [1.638, 6.504, 6.948], [9.316, 4.558, 11.222], [0.725, 2.858, 10.449], [7.225, 7.739, 13.601], [9.27, 1.555, 6.62], [6.573, 7.714, 5.877], [0.441, 6.739, 13.922], [0.367, 1.914, 6.343], [4.869, 4.063, 5.692], [6.78, 6.295, 14.357], [4.868, 2.918, 8.026], [9.285, 6.987, 6.338], [3.149, 9.836, 8.895], [8.374, 7.579, 12.527], [9.59, 3.572, 8.664], [6.321, 9.27, 5.405], [3.642, 3.848, 11.029], [9.541, 9.507, 8.246], [3.578, 3.655, 12.689], [3.066, 2.214, 6.104], [3.146, 7.346, 9.763], [0.346, 6.641, 5.946], [4.844, 4.869, 18.535], [8.489, 5.071, 18.205], [7.613, 8.117, 17.9], [3.215, 0.866, 21.164], [6.728, 5.693, 18.979], [8.464, 9.958, 20.685], [3.41, 7.501, 16.566], [6.713, 7.553, 22.698], [6.887, 1.802, 17.588], [8.948, 4.644, 14.45], [10.235, 5.805, 19.027], [9.01, 10.43, 14.858], [10.214, 6.114, 21.175], [3.21, 4.74, 22.648], [8.468, 3.449, 22.271], [1.621, 6.1, 16.717], [4.966, 8.701, 22.269], [5.494, 1.133, 16.282], [1.466, 7.23, 20.882], [4.963, 1.985, 20.878], [4.965, 7.232, 20.88], [3.212, 9.99, 22.632], [7.448, 0.852, 13.982], [8.464, 9.701, 18.649], [8.471, 3.059, 17.854], [0.116, 8.955, 15.285], [8.464, 0.349, 16.9], [5.084, 8.504, 16.345], [10.213, 7.552, 22.698], [3.215, 6.113, 21.175], [3.215, 0.721, 19.0], [10.214, 1.957, 17.145], [9.926, 1.601, 15.273], [6.892, 0.568, 19.04], [6.714, 6.116, 21.172], [5.568, 1.751, 14.409], [10.218, 2.3, 22.691], [3.052, 3.69, 18.056], [8.465, 8.704, 22.27], [4.835, 6.052, 16.894], [8.47, 4.708, 20.692], [1.469, 1.984, 20.873], [1.46, 9.956, 20.684], [3.18, 6.06, 19.031], [6.717, 9.996, 22.641], [2.178, 8.641, 17.616], [4.97, 9.957, 20.686], [10.219, 4.742, 22.649], [1.523, 10.235, 18.608], [3.214, 2.296, 22.698], [1.535, 1.097, 17.062], [10.189, 0.853, 18.965], [4.96, 4.706, 20.692], [4.964, 3.449, 22.273], [9.378, 6.196, 16.601], [6.715, 4.743, 22.643], [1.566, 4.935, 18.484], [6.597, 7.301, 16.444], [0.221, 5.08, 15.289], [0.35, 3.868, 17.082], [8.463, 7.233, 20.88], [10.216, 0.865, 21.165], [6.714, 2.303, 22.694], [1.465, 8.7, 22.269], [6.714, 0.867, 21.166], [3.217, 7.55, 22.701], [10.214, 9.994, 22.64], [8.466, 1.984, 20.878], [10.282, 8.884, 18.626], [5.502, 3.05, 18.104], [1.467, 3.449, 22.271], [1.465, 4.705, 20.69], [7.699, 8.541, 14.981], [3.564, 1.87, 17.207], [6.483, 3.552, 14.426], [2.595, 7.87, 14.836], [9.906, 0.244, 12.888], [1.492, 3.918, 14.345], [0.185, 7.675, 17.104], [9.856, 6.292, 12.023], [1.423, 9.278, 12.998], [8.112, 0.814, 11.891]]}, "structure_after_r2SCAN": {"cell_angstrom": [10.5, 10.5, 28.0], "elements": "O O Si O O O O O O Si Si O Si Si Si O O O Si O O O Si O O O Si Si O O Si O O O Si O Si O O Si O O O O O Si O Si O Si Si O O Si Si Si O O O O O Si O O O O Si Si O O O O Hf Hf O Hf O O Hf O Hf O O Hf Hf O Hf O Hf O O O O O O Hf O O O O O Hf O Hf O O Hf Hf O O Hf O O O O O O O O O Hf O O O O Hf O O Hf Hf Hf O O Hf O Hf Hf O O O O O Hf O O In O O O O In In O In", "tags": "1000010001111101010001000001111010010001110111011001110010010001001010101112121211112221212222111111221111212121222121221211221211112222222211221111111111", "positions_angstrom": [[2.589, 5.011, 10.524], [2.27, 1.735, 8.49], [4.449, 5.534, 6.292], [8.019, 7.15, 5.299], [8.524, 3.012, 6.524], [0.849, 7.02, 10.867], [5.318, 6.712, 5.551], [0.569, 9.319, 8.739], [6.514, 10.289, 7.79], [1.904, 1.919, 10.042], [3.968, 8.788, 9.873], [5.536, 8.534, 9.517], [1.241, 0.476, 12.455], [1.47, 8.524, 14.194], [6.81, 8.898, 8.607], [7.588, 5.375, 16.36], [5.598, 1.404, 5.926], [8.32, 9.054, 9.262], [6.651, 0.181, 6.191], [6.735, 7.722, 7.497], [9.37, 0.597, 7.943], [5.125, 4.327, 10.276], [8.494, 4.187, 7.636], [1.124, 5.967, 8.415], [9.398, 8.479, 6.99], [2.342, 7.92, 7.268], [1.857, 1.486, 6.902], [9.7, 3.443, 10.281], [3.312, 2.449, 10.608], [4.998, 0.689, 13.086], [7.694, 5.126, 14.742], [7.057, 4.287, 8.337], [1.988, 1.722, 13.2], [2.818, 5.676, 6.198], [5.484, 4.293, 8.681], [3.877, 2.644, 14.902], [4.62, 2.615, 6.424], [8.17, 0.663, 5.755], [8.886, 5.684, 7.22], [5.422, 9.937, 12.142], [1.478, 0.572, 10.869], [6.031, 8.697, 13.046], [1.88, 10.378, 6.67], [4.094, 9.417, 11.366], [8.648, 2.304, 10.679], [1.898, 6.349, 9.885], [4.791, 5.529, 7.887], [2.779, 3.052, 13.739], [6.592, 10.41, 11.138], [1.972, 9.331, 7.903], [1.638, 6.504, 6.948], [9.376, 4.759, 11.124], [0.748, 2.958, 10.455], [7.406, 8.038, 13.548], [9.27, 1.555, 6.62], [6.573, 7.714, 5.877], [0.787, 7.038, 13.903], [0.367, 1.914, 6.343], [4.869, 4.063, 5.692], [6.994, 6.584, 14.275], [4.868, 2.918, 8.026], [9.285, 6.987, 6.338], [3.149, 9.836, 8.895], [8.564, 7.902, 12.472], [9.59, 3.572, 8.664], [6.321, 9.27, 5.405], [3.706, 3.956, 10.998], [9.541, 9.507, 8.246], [3.777, 3.801, 12.643], [3.066, 2.214, 6.104], [3.16, 7.392, 9.795], [0.346, 6.641, 5.946], [5.215, 5.234, 18.378], [8.866, 5.421, 18.079], [8.004, 8.511, 17.79], [3.6, 1.361, 20.999], [7.091, 6.144, 18.775], [8.85, 10.452, 20.521], [3.747, 7.817, 16.568], [7.099, 8.047, 22.534], [7.231, 2.187, 17.382], [9.25, 5.116, 14.219], [10.616, 6.278, 18.87], [9.264, 10.729, 14.761], [10.6, 6.608, 21.011], [3.596, 5.234, 22.484], [8.853, 3.944, 22.107], [1.952, 6.429, 16.59], [5.351, 9.195, 22.105], [5.847, 1.478, 16.095], [1.851, 7.724, 20.718], [5.349, 2.479, 20.714], [5.35, 7.727, 20.716], [3.598, 10.485, 22.467], [7.665, 1.041, 13.837], [8.794, 10.116, 18.515], [8.821, 3.419, 17.72], [0.381, 9.264, 15.24], [8.791, 0.717, 16.778], [5.423, 8.837, 16.435], [10.598, 8.047, 22.533], [3.6, 6.608, 21.011], [3.561, 1.162, 18.848], [10.548, 2.32, 16.974], [10.162, 1.939, 15.117], [7.257, 1.035, 18.894], [7.099, 6.611, 21.008], [5.852, 2.036, 14.209], [10.604, 2.794, 22.527], [3.414, 4.064, 17.953], [8.85, 9.198, 22.106], [5.181, 6.33, 16.704], [8.855, 5.203, 20.528], [1.854, 2.478, 20.709], [1.846, 10.45, 20.52], [3.561, 6.497, 18.826], [7.102, 10.49, 22.477], [2.517, 8.973, 17.607], [5.356, 10.451, 20.521], [10.605, 5.236, 22.485], [1.876, 10.644, 18.45], [3.6, 2.791, 22.534], [1.865, 1.448, 16.872], [10.571, 1.302, 18.82], [5.346, 5.2, 20.528], [5.35, 3.944, 22.109], [9.711, 6.527, 16.491], [7.101, 5.237, 22.479], [1.936, 5.309, 18.348], [6.926, 7.618, 16.41], [0.542, 5.431, 15.192], [0.676, 4.233, 17.014], [8.849, 7.727, 20.716], [10.602, 1.359, 21.001], [7.1, 2.797, 22.53], [1.85, 9.194, 22.105], [7.1, 1.362, 21.002], [3.603, 8.044, 22.537], [10.6, 10.488, 22.476], [8.852, 2.478, 20.714], [10.62, 9.34, 18.499], [5.853, 3.425, 17.935], [1.853, 3.943, 22.107], [1.85, 5.199, 20.526], [7.93, 8.824, 14.918], [3.91, 2.244, 17.054], [6.848, 3.819, 14.342], [2.908, 8.261, 14.864], [10.113, 0.395, 12.828], [1.72, 4.137, 14.298], [0.502, 7.996, 17.082], [9.91, 6.413, 12.094], [1.708, 9.511, 12.957], [8.293, 0.721, 11.733]]}, "run_times": ["melt and quench of 2 cells with the learned potential PET-MAD, 64 runs (154 atoms): 1,990 to 5,156 s each on 4 vCPUs (AMD EPYC, Intel Xeon).", "r²SCAN relaxation, 127 runs (154 atoms): 94 to 569 s each on 16 vCPUs (AMD EPYC, Intel Xeon).", "HSE06 single point, 4 runs (154 atoms): 332 to 412 s each on 16 vCPUs (AMD EPYC)."]}